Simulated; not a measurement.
{"title": "the first reaction of Br₂ near the Ge–Ge back bond of (*Ge)₂GeBr₂, on Ge(100)-(2×1), with one H on each dimer atom (after 1 HBr)", "sort": "an etchant's first reaction at a bond", "process": "chemical etching, by neutral molecules or atoms in a vacuum, with no ions, light or solvent", "equation": "the surface + Br₂(g) → Br (held as an anion, with a Bader charge of -0.7, near the surface but with no covalent bond to it) + Br (on a further Ge43 and a further Ge51), with the surface's Ge43–Ge51 parted", "notation": "A star marks an atom that is bound to the rest of the solid, a dot a dangling bond, and (g) one molecule or atom in the gas.", "surface": "Ge(100)-(2×1), with one H on each dimer atom. On the reacting Ge atom, Br took the place of H. The surface had already been through (*Ge)₂(*GeH)GeBr + HBr(g) → (*Ge)₂GeBr₂ + *GeH₂. Each earlier step gave the lowest such product that a search found, whatever its barrier.", "molecules": ["Br₂, bromine"], "method": {"slab": "The slab was cut from the bulk crystal, with 7 atomic layers and an H-capped back. The lowest 2 layers and their H are held. For this record DFT relaxed all but the 32 held atoms of the slab's 82 (Ge₅₆H₂₄Br₂), in a periodic cell of 11.31 by 11.31 Å at 90° (1.28 nm²) that is 27.5 Å high. The cell's sides and the held atoms' places were set beforehand, with our DFT code, another plane-wave PAW code.", "dft": "Plane-wave PAW DFT in VASP 6.6.1, with a cutoff of 500 eV, a 2×2 mesh of k-points shifted from Γ by 0.5 and 0.5 of a step, Gaussian smearing of 0.01 eV and a dipole correction. Each gas is one molecule in a box, at the same cutoff. The PAW datasets are VASP's Br_GW, Ge_GW, Ge_d and H_GW, whose projectors are applied in real space on slabs. Of an element's two, the one with the d shell as valence is for its atoms in the bonds that the search named, those that leave, those bound to N, O or F before the step, and a gas's. Structures were converged on r²SCAN+rVV10's own forces, to 0.045 eV/Å unless a doubt says otherwise, by our optimiser, in which a learned potential only chooses the next point. Each energy is then a single point from a fresh start, with its total moment held at a whole number. Where a closed shell on a slab had orbitals that polarise easily, or a narrow gap, a start with opposed moments was tried too, and a triplet if that won, if the gap was narrow or, in r²SCAN+rVV10, if one atom had filled and empty levels close together. A molecule with a small gap was tried at other total moments. Other methods began from r²SCAN+rVV10's moments, and on a slab kept an open shell's total. The lowest state is given, and that search can miss a lower one. The values in HSE06-D3(BJ), rev-vdW-DF2 and RPBE are such single points on r²SCAN+rVV10's structures, and not those methods' own minima or saddles. RPBE has no dispersion term, so can put a state that dispersion binds, as it does a large adsorbed molecule, far too high. Short launches in RPBE start each run, seed its spins, and print the charges of r²SCAN+rVV10's orbitals, which they then hold still. Their energies and forces, of which VASP can warn, aren't used. HSE06's exact exchange is on VASP's coarser grid (PRECFOCK = Fast), which by an estimate puts about 1% of such cases off by 0.02 to 0.05 eV, or over 10% of a small value.", "search": "Paths were searched with the potential PET-MAD (PET-MAD-S 1.6, learned from r²SCAN without spin), with D3(BJ) added. From 5 choices of reacting atoms it relaxed 112 poses with the bonds half made, tried to climb from 16 of them to saddles, and drove the bonds from 10 other starts, and found 5 paths, repeats included. The choices were of these sorts: end on; side on. 5 of the lowest paths were then tried in DFT. The record gives one that runs downhill from the gas if there is one, and otherwise the lowest, preferring those without side reactions. Each saddle has a negative curvature in DFT, and was followed down on both sides. A lower path, or another reaction altogether, may exist. Any barrier between the gas and the path's start wasn't searched for in DFT. Beside those counts, a second search from 36 new starts, with another learned potential, offered DFT two further paths. The path that is given came from it. Paths that begin after some other reaction were refused.", "zero_point_terms": "They are harmonic, from the vibrations of 14 atoms at and around the reacting bonds, with all the others held. DFT's are from central differences of 0.03 Å, which soften the turning of an X–H, so that a free H₂'s or HF's reads up to about 200i cm⁻¹. "}, "known_errors": ["Where 17 saddles from the same search were set against experiments, mostly for small molecules on silicon and metals, r²SCAN+rVV10's energy from the gas was off by 0.38 eV on average (70% of their mean size), and too low in 16. Against seven measured activation energies of eliminations from silanes, halodisilanes and germanes in the gas, r²SCAN+rVV10 with zero-point terms was off by 0.18 eV on average (8%), and missed our mark on the changes between like reactions (0.28 eV off, or about 100% of their mean size). On those molecules ωB97M-V (7%) and CCSD(T) (5%) met our marks. The highest step of one atom's removal didn't predict the measured activation energies of eight whole etches of Si and SiO₂, and missed our mark. Three of those, all by halogens or their atoms, had a stage for which no path to a stable product was found, and the other five were off by 0.8 eV on average (about 80%). These checks, and any counts of repeated searches, are from calculations in our DFT code, another code. The quickest 26 of 28 steps that were searched afresh in both codes had the same sort of outcome, though in one a search found only a part of the path. Their r²SCAN+rVV10 barriers and other energies differed by a mean 0.018 eV (under 2%), and by at most 0.05 eV but for two reaction energies (0.13 and 0.28 eV), whose searches probably found different products. The other 2 weren't compared.", "In a random 44 steps with a whole barrier, a harder search from another seed moved that by a mean 0.04 eV (3%), and lowered no highest saddle by over 0.05 eV, but in two it found only a barrier 0.3 or 0.5 eV (5 or 48%) higher. Of eight with a partial or stray path, it lowered one by 1.05 eV (75% of those barriers' mean). Of 11 with no barrier, it gave a saddle in one. ", "Energies are electronic ones, extrapolated to no smearing, with no zero-point, thermal or entropy terms and no spin–orbit coupling. They hold for this slab and coverage, and the slab's size wasn't varied for this case.", "A surface that earlier steps prepared may not be in its lowest form. ", "Only this bond was searched, so the etchant may react more easily at another. "], "doubts": ["Some of these results are doubtful; see the notes after them."], "reacting_bonds": {"mechanism_searched": "A search for the cleavage of just this bond found no path from the whole etchant and surface. So this one asked only for one Br–Br bond's parting beside it, and the equation tells what followed.", "how_the_search_began": "side on", "bonds_to_break": ["Br83–Br84"], "pairs_that_the_search_drew_together": ["Ge49–Br83", "Ge42–Br84"], "bonds_free_to_break_or_stay": ["Ge49–Ge42"]}, "outcome": "One saddle was found on the path.", "values": [{"quantity": "barrier", "definition": "The energy of the saddle less that of the adsorbed complex. The path itself starts 0.08 eV above the latter, and no barrier between those two was calculated.", "eV": {"r²SCAN+rVV10": 0.41, "HSE06-D3(BJ)": 0.54, "rev-vdW-DF2": 0.26, "RPBE": 0.5}, "agreement": "The slab's 3 methods with dispersion span 0.28 eV, or 68% of r²SCAN+rVV10's value.", "zero_point_term_to_add_eV": {"r²SCAN+rVV10": -0.01}}, {"quantity": "saddle's energy from the gas", "definition": "The energy of the saddle less that of the reactants apart. It's negative where the saddle lies below the gas's level.", "eV": {"r²SCAN+rVV10": -0.06, "HSE06-D3(BJ)": 0.01, "rev-vdW-DF2": -0.27, "RPBE": 0.6}, "agreement": "The slab's 3 methods with dispersion lie on both sides of zero, and span 0.28 eV. RPBE, without dispersion, has the opposite sign to r²SCAN+rVV10.", "zero_point_term_to_add_eV": {"r²SCAN+rVV10": 0.0}}, {"quantity": "reverse barrier", "definition": "The energy of the saddle less that of the path's end.", "eV": {"r²SCAN+rVV10": 0.7, "HSE06-D3(BJ)": 0.84, "rev-vdW-DF2": 0.51, "RPBE": 0.18}, "agreement": "The slab's 3 methods with dispersion span 0.33 eV, or 47% of r²SCAN+rVV10's value.", "zero_point_term_to_add_eV": {"r²SCAN+rVV10": -0.02}}, {"quantity": "largest rise", "definition": "Each method's own largest rise from one state to a later one, between the reactants and the products, among the states that it calculated. In r²SCAN+rVV10 it's from the adsorbed complex to the saddle.", "eV": {"r²SCAN+rVV10": 0.41, "HSE06-D3(BJ)": 0.54, "rev-vdW-DF2": 0.26, "RPBE": 0.6}, "agreement": "The slab's 3 methods with dispersion span 0.28 eV, or 68% of r²SCAN+rVV10's value.", "zero_point_term_to_add_eV": {"r²SCAN+rVV10": -0.01}}, {"quantity": "adsorption energy", "definition": "The energy of the adsorbed complex less that of the reactants apart. It's negative where the gas binds, before it reacts. Only places near the reacting sites were searched.", "eV": {"r²SCAN+rVV10": -0.47, "HSE06-D3(BJ)": -0.53, "rev-vdW-DF2": -0.53, "RPBE": 0.1}, "agreement": "The slab's 3 methods with dispersion agree on the sign, and span 0.06 eV, or 13% of r²SCAN+rVV10's value. RPBE, without dispersion, has the opposite sign to r²SCAN+rVV10.", "zero_point_term_to_add_eV": {"r²SCAN+rVV10": 0.01}}, {"quantity": "reaction energy", "definition": "The energy of the path's end less that of the reactants apart. It's negative where the step releases energy. The product is the minimum in which this path ends, and may not be the lowest.", "eV": {"r²SCAN+rVV10": -0.76, "HSE06-D3(BJ)": -0.83, "rev-vdW-DF2": -0.78, "RPBE": 0.42}, "agreement": "The slab's 3 methods with dispersion agree on the sign, and span 0.07 eV, or 9% of r²SCAN+rVV10's value. RPBE, without dispersion, has the opposite sign to r²SCAN+rVV10.", "zero_point_term_to_add_eV": {"r²SCAN+rVV10": 0.03}}], "rate_constants": {"about": "log₁₀ of rates in s⁻¹ over one saddle at one site, by harmonic transition-state theory. Each takes its method's energies, and r²SCAN+rVV10's quantum vibrations of the atoms that the zero-point terms cover, with those under 50 cm⁻¹ raised to that. The spread is that of the methods with dispersion. It isn't the whole error, since tunnelling, other paths, anharmonic motion and the other atoms' entropy are left out. None is given where a barrier is too low for the theory, or from a molecule that the method binds by under 3kT. They haven't been checked against measurements, and aren't rates of growth or etching.", "tables": [{"of": "From the gas over the saddle. It's for a free site and an ideal gas at 1 Torr, and holds while adsorbed molecules mostly desorb again. None is given where they would mostly fill the site.", "rates": [{"celsius": 25, "log10_per_second": {"r²SCAN+rVV10": 2.5, "HSE06-D3(BJ)": 1.4, "rev-vdW-DF2": null, "RPBE": -8.6}}, {"celsius": 250, "log10_per_second": {"r²SCAN+rVV10": 2.5, "HSE06-D3(BJ)": 1.8, "rev-vdW-DF2": 4.5, "RPBE": -3.9}, "spread_in_decades": 2.7}, {"celsius": 600, "log10_per_second": {"r²SCAN+rVV10": 2.6, "HSE06-D3(BJ)": 2.2, "rev-vdW-DF2": 3.8, "RPBE": -1.2}, "spread_in_decades": 1.6}]}, {"of": "From the adsorbed complex over the saddle. The molecule can desorb instead, so this doesn't rank gases by how readily they react.", "rates": [{"celsius": 25, "log10_per_second": {"r²SCAN+rVV10": 5.7, "HSE06-D3(BJ)": 3.5, "rev-vdW-DF2": 8.2, "RPBE": null}, "spread_in_decades": 4.7}, {"celsius": 250, "log10_per_second": {"r²SCAN+rVV10": 8.7, "HSE06-D3(BJ)": 7.5, "rev-vdW-DF2": 10.2, "RPBE": null}, "spread_in_decades": 2.7}, {"celsius": 600, "log10_per_second": {"r²SCAN+rVV10": 10.3, "HSE06-D3(BJ)": 9.6, "rev-vdW-DF2": 11.2, "RPBE": null}, "spread_in_decades": 1.6}]}, {"of": "Backwards from the path's end over the saddle.", "rates": [{"celsius": 25, "log10_per_second": {"r²SCAN+rVV10": 1.1, "HSE06-D3(BJ)": -1.2, "rev-vdW-DF2": 4.3, "RPBE": 9.9}, "spread_in_decades": 5.5}, {"celsius": 250, "log10_per_second": {"r²SCAN+rVV10": 6.2, "HSE06-D3(BJ)": 4.8, "rev-vdW-DF2": 8.0, "RPBE": 11.1}, "spread_in_decades": 3.2}, {"celsius": 600, "log10_per_second": {"r²SCAN+rVV10": 8.8, "HSE06-D3(BJ)": 8.0, "rev-vdW-DF2": 9.9, "RPBE": 11.8}, "spread_in_decades": 1.9}]}]}, "states": {"about": "All of these are r²SCAN+rVV10's, unless a key names another method. An atom's number is its place in the cell, and a bonded neighbour is any atom within about 1.3 times the sum of the covalent radii, which at a saddle can be a mere contact. Energies count from the surface before the step, with any arriving gas far away. An imaginary wavenumber is from DFT's curvature along a direction that the optimiser's model gave, so its size is roughly a lower limit. Stiff vibrations are the harmonic ones above 1300 cm⁻¹, of the atoms around the reacting bonds alone. A slab's gap and edges are those of the whole thin slab at its k-points, surface states and underside included, so they aren't the material's own. Those points omit Γ, so they can overstate even the slab's gap, and serve only to compare states. Where a molecule has no bound empty level, its LUMO is a state of its box. The dipole is the whole cell's, and is positive where its positive end is on top. Bader's charges are left out where their basins were doubtful, and on a slab with covalent bonds between like atoms, where their signs can mislead. Hirshfeld's are on another scale, and are usually several times smaller. ", "in_order": [{"state": "the surface before the step", "is": "a minimum", "lengths_Å": {"Ge49–Ge42": 2.44}, "stiff_vibrations_per_cm": [2088, 2091], "bonded_neighbours_Å": {"Ge42": "Ge49 2.44, Ge50 2.44, Ge37 2.45, Ge34 2.47", "Ge49": "Br80 2.33, Br81 2.34, Ge42 2.44, Ge41 2.44"}, "hirshfeld_charges_e": {"Ge42": -0.01, "Ge49": 0.15}, "gap_eV": {"r²SCAN+rVV10": 1.48, "HSE06-D3(BJ)": 1.85}, "band_edges_from_the_vacuum_eV": {"r²SCAN+rVV10": {"highest_filled": -5.23, "lowest_empty": -3.74}, "HSE06-D3(BJ)": {"highest_filled": -5.42, "lowest_empty": -3.57}}, "dipole_e_Å": -0.24}, {"state": "the arriving gas", "is": "a molecule of Br₂", "lengths_Å": {"Br83–Br84": 2.29}, "bonded_neighbours_Å": {"Br83": "Br84 2.29", "Br84": "Br83 2.29"}, "hirshfeld_charges_e": {"Br83": 0.0, "Br84": 0.0}, "homo_lumo_gap_eV": {"r²SCAN+rVV10": 2.64, "HSE06-D3(BJ)": 3.7}}, {"state": "the adsorbed complex", "is": "a minimum off the path, the lowest that was found with the gas whole, which may lie at another site", "energy_eV": -0.47, "lengths_Å": {"Br83–Br84": 2.35, "Br83–Br80": 2.92, "Br84–H76": 2.91}, "stiff_vibrations_per_cm": [2088, 2092], "bonded_neighbours_Å": {"H76": "Ge53 1.54", "Br80": "Ge49 2.38", "Br83": "Br84 2.35", "Br84": "Br83 2.35"}, "hirshfeld_charges_e": {"H76": -0.07, "Br80": -0.03, "Br83": 0.01, "Br84": -0.03}, "gap_eV": {"r²SCAN+rVV10": 1.17, "HSE06-D3(BJ)": 1.73}, "dipole_e_Å": -0.39}, {"state": "the path's start", "is": "a minimum", "energy_eV": -0.4, "lengths_Å": {"Br83–Br84": 2.37, "Ge49–Br83": 4.75, "Ge42–Br84": 4.73, "Ge49–Ge42": 2.45}}, {"state": "the saddle", "is": "a saddle", "energy_eV": -0.06, "lengths_Å": {"Br83–Br84": 2.63, "Ge49–Br83": 4.38, "Ge42–Br84": 3.87, "Ge49–Ge42": 2.46}, "stiff_vibrations_per_cm": [2064, 2093], "bonded_neighbours_Å": {"Ge42": "Ge50 2.45, Ge49 2.46, Ge34 2.47, Ge37 2.47", "Ge49": "Br81 2.33, Br80 2.33, Ge41 2.43, Ge42 2.46", "Br83": "Br84 2.63", "Br84": "Ge51 2.61, Ge43 2.76, Br83 2.63"}, "hirshfeld_charges_e": {"Ge42": 0.0, "Ge49": 0.16, "Br83": -0.22, "Br84": 0.05}, "gap_eV": {"r²SCAN+rVV10": 1.12, "HSE06-D3(BJ)": 1.47}, "dipole_e_Å": -0.76, "other_bonds_since_the_reactants": "Ge43–Br84 and Ge51–Br84 formed"}, {"state": "the path's end", "is": "a minimum", "energy_eV": -0.76, "lengths_Å": {"Br83–Br84": 3.42, "Ge49–Br83": 6.28, "Ge42–Br84": 4.34, "Ge49–Ge42": 2.44}, "stiff_vibrations_per_cm": [2145, 2154], "bonded_neighbours_Å": {"Ge42": "Ge49 2.44, Ge50 2.45, Ge37 2.45, Ge34 2.46", "Ge49": "Br80 2.33, Br81 2.34, Ge41 2.43, Ge42 2.44", "Br83": "none", "Br84": "Ge51 2.42, Ge43 2.51"}, "hirshfeld_charges_e": {"Ge42": 0.0, "Ge49": 0.15, "Br83": -0.29, "Br84": 0.06}, "gap_eV": {"r²SCAN+rVV10": 1.32, "HSE06-D3(BJ)": 1.7}, "dipole_e_Å": -0.52, "other_bonds_since_the_reactants": "Ge43–Br84 and Ge51–Br84 formed, and Ge43–Ge51 parted"}]}, "structures": {"about": "Positions in Å of the reacting groups and the atoms that hold them, with the vacuum along +z. The minima and saddles are r²SCAN+rVV10's. The slab is periodic in its plane, so two bonded atoms may be printed a cell apart.", "the path's start": "Ge34 5.64 8.53 12.72; Ge37 8.43 5.60 12.57; Ge41 4.25 4.14 13.98; Ge42 7.14 7.09 14.05; Ge43 4.13 9.99 14.04; Ge49 5.66 5.60 15.32; Ge50 9.04 7.98 15.32; Ge51 5.10 11.88 15.25; Br80 4.14 6.70 16.69; Br81 6.89 4.47 16.95; Br83 6.94 8.17 19.10; Br84 6.16 9.92 17.72", "the saddle": "Ge34 5.64 8.51 12.71; Ge37 8.42 5.61 12.58; Ge41 4.26 4.14 13.95; Ge42 7.13 7.09 14.08; Ge43 4.14 9.91 14.13; Ge49 5.62 5.61 15.34; Ge50 9.04 7.97 15.34; Ge51 5.23 12.20 15.56; Br80 3.93 6.49 16.68; Br81 6.90 4.53 16.96; Br83 6.68 8.47 18.48; Br84 5.64 9.77 16.44", "the path's end": "Ge34 5.67 8.44 12.65; Ge37 8.46 5.61 12.50; Ge41 4.20 4.20 13.95; Ge42 7.19 7.06 14.01; Ge43 3.94 9.66 13.92; Ge49 5.66 5.64 15.26; Ge50 9.02 7.92 15.38; Ge51 5.38 12.65 15.89; Br80 4.29 6.82 16.73; Br81 6.87 4.43 16.86; Br83 8.34 11.12 16.74; Br84 5.09 10.25 16.07"}, "notes_on_the_results": {"doubts": ["By the path's end, Ge43–Ge51 parted too. The search didn't ask for that, and the energies include it."]}, "run_times": ["r²SCAN+rVV10 relaxation in VASP, with the learned potential PET-MAD choosing the steps (80 atoms): 807 s on 16 vCPUs (AMD EPYC).", "r²SCAN+rVV10 single point in VASP, after a rough start in RPBE, 15 runs (80 to 84 atoms): 242 to 2,301 s each on 32 vCPUs (AMD EPYC, Intel Xeon).", "search for the lowest product with the learned potential PET-MAD and D3(BJ), 2 runs (82 to 84 atoms): 124 to 248 s each on 16 vCPUs (AMD EPYC, Intel Xeon).", "r²SCAN+rVV10 relaxation in VASP, with the learned potential PET-MAD choosing the steps, 11 runs (80 to 84 atoms): 306 to 1,053 s each on 32 vCPUs (AMD EPYC, Intel Xeon).", "r²SCAN+rVV10 relaxation of a molecule in VASP, with the learned potential PET-MAD choosing the steps, 2 runs (2 atoms): 61 to 223 s each on 8 vCPUs (AMD EPYC).", "r²SCAN+rVV10 single point of a molecule in VASP, after a rough start in RPBE, 2 runs (2 atoms): 95 to 199 s each on 8 vCPUs (AMD EPYC).", "relaxations with the learned potential PET-MAD and D3(BJ) (82 atoms): 119 s on 8 vCPUs (AMD EPYC).", "search for the step's paths with the learned potential PET-MAD and D3(BJ), 2 runs (84 atoms): 1,324 to 4,942 s each on 16 vCPUs (AMD EPYC).", "starts for a second search with the learned potential PET-MAD and D3(BJ), 2 runs (84 atoms): 165 to 301 s each on 8 vCPUs (AMD EPYC).", "searches for saddles and their ends with a learned potential, and not DFT, 2 runs (84 atoms): 71 to 154 s each on one shared H100.", "rev-vdW-DF2 single point of a molecule in VASP, after a rough start in RPBE (2 atoms): 129 s on 8 vCPUs (Intel Xeon).", "RPBE single point of a molecule in VASP, after a rough start in RPBE (2 atoms): 41 s on 8 vCPUs (AMD EPYC).", "HSE06-D3(BJ) single point of a molecule in VASP, after a rough start in RPBE (2 atoms): 54 s on 8 vCPUs (Intel Xeon).", "rev-vdW-DF2 single point in VASP, after a rough start in RPBE, 7 runs (82 to 84 atoms): 260 to 751 s each on 16 vCPUs (AMD EPYC, Intel Xeon).", "RPBE single point in VASP, after a rough start in RPBE, 7 runs (82 to 84 atoms): 179 to 544 s each on 16 vCPUs (AMD EPYC, Intel Xeon).", "HSE06-D3(BJ) single point in VASP, after a rough start in RPBE, 7 runs (82 to 84 atoms): 576 to 4,234 s each on 32 vCPUs (AMD EPYC, Intel Xeon).", "r²SCAN+rVV10 force constants by finite differences in VASP, 6 runs (82 to 84 atoms): 5,197 to 10,275 s each on 32 vCPUs (AMD EPYC, Intel Xeon).", "r²SCAN+rVV10 force constants by finite differences in VASP (2 atoms): 281 s on 8 vCPUs (AMD EPYC).", "single points on a second search's paths with the learned potential PET-MAD and D3(BJ) (84 atoms): 56 s on 4 vCPUs (AMD EPYC).", "r²SCAN+rVV10 search for saddles and their ends in VASP, with the learned potential PET-MAD choosing the steps (84 atoms): 17,366 s on 32 vCPUs (AMD EPYC).", "search for open lines to the bond with the learned potential PET-MAD and D3(BJ) (84 atoms): 467 s on 16 vCPUs (AMD EPYC).", "search for an intact product with the learned potential PET-MAD and D3(BJ) (84 atoms): 518 s on 16 vCPUs (AMD EPYC)."]}